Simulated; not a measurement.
{"formula": "TaV5", "space_group": "P6_3/mmc", "property": "plasma frequency and Fermi velocity", "method": {"name": "r²SCAN", "program": "The DFT code and BoltzTraP2 26.3.1", "known_error": "In our tests on 28 metals, its plasma frequencies missed the measured ones by 13% in the median and were mostly too high, most of all in the magnets Fe and FeSn, at 1.7 and 2.6 times the measured."}, "notes": ["BoltzTraP2 interpolated the bands from 350 irreducible k-points. The sums over the Fermi surface are at 300 K, without spin–orbit coupling. The plasma frequency is Drude's, unscreened. All electrons are taken to have one mean free path λ, which isn't calculated. Correlations that make electrons heavier are left out."], "values": {"plasma_frequency_eV": 2.42, "rms_fermi_velocity_1e5_m_per_s": 1.65, "resistivity_times_mean_free_path_1e-16_ohm_m2": 15.4, "lowest_plasma_frequency_eV": 2.27, "highest_plasma_frequency_eV": 2.5, "resistivity_times_mean_free_path_along_best_axis_1e-16_ohm_m2": 14.5, "resistivity_times_mean_free_path_along_worst_axis_1e-16_ohm_m2": 17.6}, "structure": {"cell": {"a": 4.972, "c": 16.007}, "sites": [["Ta", "4f", "1/3", "2/3", 0.1553], ["V", "4e", 0, 0, 0.0928], ["V", "4f", "1/3", "2/3", 0.6231], ["V", "6g", 0.5, 0, 0], ["V", "6h", 0.8374, 0.6748, 0.25]], "relaxed_in": "r²SCAN", "starting_structure": "a calculated one from the Open Quantum Materials Database"}, "ground_state": {"method": "r²SCAN", "program": "dft", "energy_above_hull_meV_per_atom": 65, "magnetic_order": "none"}, "notes_on_the_results": {"notes": ["The plasma frequency is 2.50 eV in the ab plane and 2.27 along c, with a root mean square of 2.42. On their own k-mesh, these sums have 1.18 states per eV and atom at the Fermi level.", "The resistivity times λ is 14.5 × 10⁻¹⁶ Ω m² in the ab plane and 17.6 along c, with a harmonic mean of 15.4."]}, "run_times": {"this_property": ["r²SCAN single point with band energies, 7 runs (24 atoms, 192 k-points): from 10 s (bands at 63 k-points) to 2.1 min (bands at 320 k-points) on 16 vCPUs, summing to 9.8 min.", "BoltzTraP2, band interpolation and Boltzmann transport, 4 runs (24 atoms, 19 bands): from 7 s (28 irreducible k-points) to 7 s (350 irreducible k-points) on 4 vCPUs (Intel Xeon), summing to 28 s.", "Together these used 2.7 vCPU-hours."]}}